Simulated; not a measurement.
{"formula": "Bi2Ga4O9", "space_group": "Pbam", "property": "the elastic constants, and the bulk, shear and Young's moduli", "method": {"name": "small strains, starting from the crystal as relaxed in vdW-DF2", "program": "VASP 6.6.1", "run_in": "vdW-DF2", "as_run": ["VASP strained the relaxed crystal, in vdW-DF2."], "in_general": "The cell is strained slightly along each independent direction, its atoms are relaxed, and the elastic constants are read from the stresses, in the ground state's own method and magnetic order. The moduli are Hill's means for a dense polycrystal at 0 K. They say how a perfect crystal gives at first, and nothing of when it yields or breaks. Our DFT code, VASP or ABINIT gives the forces and stresses, and our own scripts fit the constants to them. Outside our DFT code they also relax the atoms, and they correct VASP's stress for its cutoff."}, "notes": ["VASP strained the relaxed crystal, in vdW-DF2."], "structure": {"cell": {"a": 8.176, "b": 8.622, "c": 6.106}, "sites": [["Bi", "4g", 0.1775, 0.3241, 0], ["Ga", "4e", 0, 0, 0.2591], ["Ga", "4h", 0.1485, 0.6615, 0.5], ["O", "2d", 0, 0.5, 0.5], ["O", "4g", 0.1488, 0.0643, 0], ["O", "4h", 0.1336, 0.0888, 0.5], ["O", "8i", 0.1262, 0.7891, 0.2438]], "relaxed_in": "vdW-DF2", "starting_structure": "a measured one from the Crystallography Open Database"}, "values": {"bulk_modulus_in_GPa": 81, "shear_modulus_in_GPa": 47, "Young's_modulus_in_GPa": 118}, "notes_on_the_results": {"notes": ["Elastic constants in GPa (atoms relaxed under strains of about 1%, x along a and y in the plane of a and b): C₁₁ = 116, C₁₂ = 59.6, C₁₃ = 45.4, C₂₂ = 129, C₂₃ = 53.9, C₃₃ = 179, C₄₄ = 54.6, C₅₅ = 37.5, C₆₆ = 62.6.", "A polycrystal, by Hill's mean: bulk modulus 81.5 GPa, shear modulus 46.9 GPa, Young's modulus 118 GPa, Poisson's ratio 0.26."]}, "run_times": {"this_calculation": ["The learned potential PET-OMat, finite-difference Hessian to precondition DFT's relaxation, 7 runs (30 atoms): 12 to 16 s each on 4 vCPUs, summing to 1.7 min.", "VASP, vdW-DF2 relaxation in a fixed cell for the elastic constants, 7 runs (30 atoms, 54 k-points): from 5.6 min (3 steps) to 16 min (4 steps) on 32 vCPUs, summing to 80 min.", "Together these used 43 vCPU-hours."]}}